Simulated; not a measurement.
{"formula": "Eu6TeO12", "space_group": "R-3", "property": "Mössbauer parameters", "of": {"nucleus": "151Eu"}, "method": {"name": "r²SCAN", "program": "dft", "known_error": "In our tests its isomer shifts missed 26 measured ones by 1.3 mm/s on average, of a range of 14."}, "notes": ["The parameters are for atoms at rest. Velocities are for the γ ray of 21.54 keV. The coupling is eQVzz, for the ground level's tabulated quadrupole moment Q of +903 mb (Stone, IAEA, INDC(NDS)-0833, 2021).", "The isomer shift is against EuF₃, from the density at the nucleus by a straight line that is fitted to the measured shifts of 26 sites. It spreads the shifts of Eu(II) about half as widely again as they are measured. For Eu(III) it has held only in oxides and a fluoride. Beside Cl and Br, r²SCAN left that ion partly divalent, and its shift 4 mm/s too low. We haven't compared this nucleus's calculated couplings with measured ones.", "Spin–orbit coupling is left out, which can move the gradients at and beside Eu and Te. In our tests it moved some heavy elements' by next to nothing, and Bi's in Bi₂Se₃ by over half.", "The gradients are those of the magnetic state, whose order, uneven filling of the orbitals or slight distortion can give a site a gradient or an asymmetry that the structure's symmetry forbids.", "The line was fitted to shifts from −13.6 to +0.8 mm/s, so one outside that range may be further off.", "The remaining notes are on the crystal's structure and ground state.", "r²SCAN puts Eu's filled 4f levels too high, which narrows the gap of a compound of divalent Eu or closes it, and its volume can be 5% too small. It also binds trivalent Eu too weakly, by about 0.6 eV for each Eu atom beyond its usual error, in our test against measurement.", "Beside the open 4f shell of trivalent Ce, Eu or Yb, the gap in r²SCAN usually opens at the 4f levels, and was 4 to 8 times too narrow in our tests on five oxides.", "r²SCAN can choose the wrong magnetic order, or give one to a crystal that really has none."], "caution": "The crystal's structure or ground state is in some doubt; see the notes after the results.", "values": {"sites": {"Eu": {"isomer_shift_mm_per_s": 1.1, "quadrupole_coupling_mm_per_s": null}}}, "structure": {"cell": {"a": 9.94, "c": 9.584}, "sites": [["Eu", "18f", 0.0459, 0.2556, 0.6495], ["Te", "3a", 0, 0, 0], ["O", "18f", 0.0325, 0.2262, 0.4023], ["O", "18f", 0.0443, 0.1834, 0.8914]], "relaxed_in": "r²SCAN", "starting_structure": "a guess, made by putting other elements into another crystal's structure, and relaxing or resizing it with learned potentials"}, "ground_state": {"method": "r²SCAN", "program": "dft", "energy_above_hull_meV_per_atom": 0, "magnetic_order": "ferromagnetic"}, "notes_on_the_results": {"notes": ["At Eu the calculation gives a quadrupole coupling eQVzz of −13.48 mm/s, from Vzz = −10.7 at 31° to its shortest bond (to O) and η = 0.69, with Vzz in 10²¹ V/m².", "No quadrupole coupling is given as a value, since the f shell isn't half full, and this calculation can't be relied on for which of its orbitals are filled.", "No hyperfine field is given, since in our tests at Eu and Gd its contact part was 3 to 8 times the whole measured field.", "The remaining notes are on the crystal's structure and ground state.", "Its Eu has a moment of about 6 μB, which marks it as trivalent, or nearly so. The real trivalent ion has no moment in its ground state, since its orbital moment, which is left out here, cancels its spin. r²SCAN also puts its one empty majority-spin 4f level at or just above the Fermi level, which closes any real gap or makes it far too narrow."]}, "run_times": {"this_property": ["r²SCAN single point with electric field gradients (19 atoms, 192 k-points, spin-polarised): 41 s on 16 vCPUs (AMD EPYC)."]}}